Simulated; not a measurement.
{"formula": "Cs2VI5", "space_group": "Fmm2", "property": "Bader charges", "method": {"name": "r²SCAN+U+rVV10 (U = 1 eV on V), with Bader's analysis of the density", "program": "our DFT code", "known_error": "In our tests on over 100 crystals, our DFT code's and VASP's mean charges of an element differed by 0.01 e in the median, and by about 0.3 e at most, in perchlorates, where our DFT code's match a calculation with all the electrons."}, "notes": ["Sites are numbered by element in the order of the structure's list, and are given only where an element's atoms differ by 0.05 e or more.", "A Bader charge is not an oxidation state: in a salt it's usually smaller, and in an alloy it also counts how the atoms share the space.", "Our own script averages the atoms' charges, and gives any maximum of the density on a bond between two like atoms of a non-metal or metalloid to those atoms.", "The values leave out spin–orbit coupling.", "The remaining notes are on the crystal's structure and ground state.", "In our tests on five chlorides and bromides, the gap in r²SCAN with a U was up to 1.5 eV too narrow.", "r²SCAN+U+rVV10 can choose the wrong magnetic order, or give one to a crystal that really has none."], "structure": {"cell": {"a": 11.754, "b": 12.067, "c": 10.609}, "sites": [["Cs", "8b", 0.25, 0.25, 0], ["V", "4a", 0, 0, 0.2073], ["I", "4a", 0, 0, 0.9639], ["I", "8c", 0, 0.2303, 0.2402], ["I", "8d", 0.2234, 0, 0.2663]], "relaxed_in": "r²SCAN+U+rVV10 (U = 1 eV on V)", "starting_structure": "a calculated one from the Alexandria database"}, "values": {"mean_charges_e": {"Cs": 0.84, "V": 1.4, "I": -0.61}, "charges_of_unlike_sites_e": {"I1": -0.5, "I2": -0.67, "I3": -0.61}, "mean_basin_volumes_Å3": {"Cs": 40.6, "V": 13.0, "I": 51.1}}, "ground_state": {"method": "r²SCAN+U+rVV10", "program": "our DFT code", "energy_above_hull_meV_per_atom": 62, "magnetic_order": "antiferromagnetic"}, "notes_on_the_results": {"notes": ["The basins leave out 7% of the cell, where the density is under 0.001 electrons per bohr³."]}, "run_times": {"this_property": ["Our DFT code, r²SCAN+U+rVV10 single point with Bader charges (16 atoms, 64 k-points, spin-polarised): 68 s on 16 vCPUs (Intel Xeon)."]}}